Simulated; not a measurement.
{"formula": "PtAs2", "space_group": "Pa-3", "property": "sound speeds, the Debye temperature, and rough estimates of the thermal conductivity", "method": {"name": "Christoffel's equation for sound, starting from the crystal as relaxed in revTPSS", "program": "VASP 6.6.1", "run_in": "revTPSS", "by_quantity": ["Debye temperature, longitudinal speed of sound, transverse speed of sound: revTPSS, from the elastic constants"], "in_general": "The elastic constants, from strained cells in the ground state's own method, give the speeds and the Debye temperature. Cahill's model gives the conductivity of a glass, and Slack's formula a rough one for the crystal, with no scattering calculated and the anharmonicity guessed from Poisson's ratio. In our test on 51 measured crystals, with r²SCAN's elastic constants, Slack's was typically off by a factor of 2.6, either way. The ground state's own program gives the stresses. Our own scripts fit the elastic constants to them, and apply the published formulas."}, "structure": {"cell": {"a": 5.987}, "sites": [["Pt", "4a", 0, 0, 0], ["As", "8c", 0.383, 0.383, 0.383]], "relaxed_in": "revTPSS", "starting_structure": "a measured one from the Crystallography Open Database"}, "values": {"longitudinal_sound_speed_of_a_polycrystal_in_km/s": 5.02, "shear_sound_speed_of_a_polycrystal_in_km/s": 2.9, "Debye_mean_of_the_sound_speeds_in_km/s": 3.2, "highest_sound_speed_in_any_direction_in_km/s": 5.42, "lowest_sound_speed_in_any_direction_in_km/s": 2.61, "acoustic_impedance_of_a_polycrystal_in_MRayl": 53.6, "Debye_temperature_from_the_elastic_constants_in_K": 364, "least_lattice_thermal_conductivity_at_300_K_by_Cahill's_model_in_W/(m_K)": 0.8, "lattice_thermal_conductivity_at_300_K_by_Slack's_formula_in_W/(m_K)": 13.2}, "notes_on_the_results": {"notes": ["Sound, from the elastic constants by VASP's revTPSS: in a polycrystal 5.02 km/s lengthwise and 2.90 in shear, from a bulk modulus of 149 GPa, a shear modulus of 89.9 GPa and a density of 10.67 g/cm³. Its acoustic impedance is 53.6 MRayl.", "The three waves' speeds in km/s are 5.42, 2.61 and 2.61 along a. Over all directions they range from 2.61 to 5.42.", "Debye temperature: 364 K, from a mean speed of 3.20 km/s, which is over the single crystal's directions and weights the slowest waves most.", "Cahill's model gives 0.80 W/(m K) at 300 K for the conductivity that its lattice would have as a glass, which is roughly the least that it could have.", "Slack's formula gives 13 W/(m K) at 300 K, for 12 atoms in the primitive cell and a Grüneisen parameter of 1.50, which is only guessed from Poisson's ratio, 0.25. No scattering of phonons was calculated."]}, "run_times": {"this_calculation": ["The learned potential PET-OMat, finite-difference Hessian to precondition DFT's relaxation, 2 runs (12 atoms): 9 s each on 4 vCPUs (AMD EPYC).", "VASP, revTPSS relaxation in a fixed cell for the elastic constants, 2 runs (12 atoms, 10×10×10 k-mesh, 3 steps): 46 to 70 min each on 32 vCPUs (AMD EPYC).", "Together these used 62 vCPU-hours."]}}